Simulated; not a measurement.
{"series": "N at the O vacancy of amorphous SiO₂ in a stack of amorphous HfO₂ on amorphous SiO₂, by its depth at interface 1, amorphous HfO₂ under amorphous SiO₂", "what_changes": "its depth, and with it the local bonds and strain, which differ from site to site", "about": "These values are gathered from the members' own records, and the series may have further members that aren't given here. A pair of members is compared in the methods that have both. The methods disagree on it if two put it in opposite orders, each by more than any stated margin, and it's otherwise too close to tell if one is within that margin. Signs are counted likewise. A percentage is null where the mean size is within the margin. Agreement between methods doesn't show that they're right.", "quantities": [{"quantity": "the binding energy against the free atoms or radicals, in eV, with the Fermi level at mid-gap in amorphous HfO₂", "methods_and_checks": ["Plane-wave PAW DFT, with waves that fade out about a cutoff of 510 eV and end at 561, the one k-point (¼, ¼, ¼) and 0.01 eV of Gaussian smearing. The meta-GGA r²SCAN and the screened hybrid HSE06 each relaxed all the atoms, at a fixed lattice. The learned potential PET-MAD proposed the forms. Each defect is in its lowest held charge, and a group such as OH is whole unless a note says otherwise. A layer's band edges are calculated apart, in the same functional on a k-mesh, and lined up by the potential at its inner atoms. They are the bulk material's, and lack a thin layer's confinement, though a monolayer's are those of the lone sheet. A crystal's have r²SCAN's shift from spin–orbit coupling, which nothing else has, and a glass's lie in the tails of its bands. Against 10 measured activation energies of H₂'s reaction with dangling bonds and of the H's loss, with zero-point terms, HSE06 was 0.35 eV off on average (16% of their size). That missed our marks, but beat predicting no change between like cases. The others' mean misses were: HISS 0.36 eV (17%), r²SCAN 0.39 eV (18%). At the Si and Ge of a channel, its barriers counted from H₂ in the gas were on average 0.33 eV too low (21%), and its energies to free an H atom 0.48 eV too high (18%). Some of the measured barriers count from H₂ dissolved in the oxide, which could move that first error by 0.1 eV (6%) either way. Those are all in Si, SiGe, SiC or SiO₂, and no other material's, passivant's or step's energy was checked. r²SCAN's anharmonic X–H stretches were on average 2.6% from 12 measured ones, some of them on free surfaces. That failed our check, as it did no better between like cases than predicting no change. Against 10 measured levels of dangling bonds at Si and SiC under SiO₂, HSE06 was 0.58 eV off on average (28% of the gap). That failed our check, as it did no better between like cases than predicting no change. On Si its +1/0 levels were on average 0.31 eV too low (28%), and its 0/−1 levels 0.13 eV too high (12%). On SiC those of a C adatom over a second-layer C, which may not be the measured centre, were 2.01 eV too high (62%). Against 46 measured levels of main-group defects in bulk crystals, placed in the middle of such stacks' channels, HSE06 gave a value for 43, and was 0.13 eV off on average (7% of the gap). That missed our marks, but beat predicting no change between like cases. Against 24 measured levels of transition metals placed likewise, HSE06 was 0.18 eV off on average (13% of the gap). That passed our check. Against 9 measured levels in insulators, which are less surely assigned, HSE06 gave a value for 7, and was 0.54 eV off on average (8% of the insulator's calculated gap), mostly too low. That missed our marks, but beat predicting no change between like cases. Against 36 measured valence offsets at insulators, HSE06 was 0.73 eV off on average (36% of their size), mostly too low. That missed our marks, but beat predicting no change between like cases. HSE06's isotropic hyperfine couplings were a median of 22% from 9 measured ones. That missed our marks, but beat predicting no change between like cases. For amorphous HfO₂ on amorphous SiO₂, the HSE06 barrier for holes from amorphous HfO₂ into amorphous SiO₂, as a mean over its interfaces, is 0.37 eV (36%) under the median of 2 laboratories' measurements."], "members": [{"member": "at a depth of -0.3 Å (O71, which was bonded to one Hf and one Si)", "note": "At mid-gap HSE06 has the charge +2 when bare, and −1 with the passivant. Bare: In charge +2 the atoms ended in different forms in HSE06 and r²SCAN, so part of their difference is one of structure. With the passivant: In HSE06 these atoms have left their sites in the clean stack, by up to 2.1 Å: in charge +5 and +4, N226. The energies and levels of such a charge include that rearrangement. With the passivant: In HSE06 the far atoms' potential fits the model of charge +5 poorly, so its correction is less sure. ", "HSE06": 5.29, "HISS": 4.77, "r²SCAN": 6.14}, {"member": "at a depth of 0.8 Å (O83, which was bonded to two Si and one Hf)", "note": "At mid-gap HSE06 has the charge 0 when bare, and −1 with the passivant. Bare: In r²SCAN charge +2 lies 1.98 eV lower, by its relaxation alone, once the defect has moved to a site nearby, which isn't counted here. ", "HSE06": 6.06, "HISS": 5.89, "r²SCAN": 6.41}, {"member": "at a depth of 1.5 Å (O44, which was bonded to one Hf and one Si)", "note": "At mid-gap HSE06 has the charge +2 when bare, and −1 with the passivant. ", "HSE06": 5.3, "HISS": 4.67, "r²SCAN": 6.07}], "agreement": {"margin": 0.05, "all methods": {"on_each_member's_sign": {"agree": 3, "disagree": 0}, "on_each_pair's_order": {"agree": 2, "disagree": 0, "too_close_to_tell": 1}}, "HISS against HSE06": {"on_each_member's_sign": {"agree": 3, "disagree": 0}, "on_each_pair's_order": {"agree": 2, "disagree": 0, "too_close_to_tell": 1}, "mean_difference": -0.44, "mean_absolute_difference_as_percent_of_the_mean_size": 7.9, "mean_absolute_difference_in_changes_between_members_as_percent_of_their_mean_size": 59.7}, "r²SCAN against HSE06": {"on_each_member's_sign": {"agree": 3, "disagree": 0}, "on_each_pair's_order": {"agree": 2, "disagree": 0, "too_close_to_tell": 1}, "mean_difference": 0.657, "mean_absolute_difference_as_percent_of_the_mean_size": 11.8, "mean_absolute_difference_in_changes_between_members_as_percent_of_their_mean_size": 64.9}}}, {"quantity": "the energy that passivation takes up, in eV, with atoms exchanged with their elements and the Fermi level at mid-gap in amorphous HfO₂", "methods_and_checks": ["Plane-wave PAW DFT, with waves that fade out about a cutoff of 510 eV and end at 561, the one k-point (¼, ¼, ¼) and 0.01 eV of Gaussian smearing. The meta-GGA r²SCAN and the screened hybrid HSE06 each relaxed all the atoms, at a fixed lattice. The learned potential PET-MAD proposed the forms. Each defect is in its lowest held charge, and a group such as OH is whole unless a note says otherwise. A layer's band edges are calculated apart, in the same functional on a k-mesh, and lined up by the potential at its inner atoms. They are the bulk material's, and lack a thin layer's confinement, though a monolayer's are those of the lone sheet. A crystal's have r²SCAN's shift from spin–orbit coupling, which nothing else has, and a glass's lie in the tails of its bands. Against 10 measured activation energies of H₂'s reaction with dangling bonds and of the H's loss, with zero-point terms, HSE06 was 0.35 eV off on average (16% of their size). That missed our marks, but beat predicting no change between like cases. The others' mean misses were: HISS 0.36 eV (17%), r²SCAN 0.39 eV (18%). At the Si and Ge of a channel, its barriers counted from H₂ in the gas were on average 0.33 eV too low (21%), and its energies to free an H atom 0.48 eV too high (18%). Some of the measured barriers count from H₂ dissolved in the oxide, which could move that first error by 0.1 eV (6%) either way. Those are all in Si, SiGe, SiC or SiO₂, and no other material's, passivant's or step's energy was checked. r²SCAN's anharmonic X–H stretches were on average 2.6% from 12 measured ones, some of them on free surfaces. That failed our check, as it did no better between like cases than predicting no change. Against 10 measured levels of dangling bonds at Si and SiC under SiO₂, HSE06 was 0.58 eV off on average (28% of the gap). That failed our check, as it did no better between like cases than predicting no change. On Si its +1/0 levels were on average 0.31 eV too low (28%), and its 0/−1 levels 0.13 eV too high (12%). On SiC those of a C adatom over a second-layer C, which may not be the measured centre, were 2.01 eV too high (62%). Against 46 measured levels of main-group defects in bulk crystals, placed in the middle of such stacks' channels, HSE06 gave a value for 43, and was 0.13 eV off on average (7% of the gap). That missed our marks, but beat predicting no change between like cases. Against 24 measured levels of transition metals placed likewise, HSE06 was 0.18 eV off on average (13% of the gap). That passed our check. Against 9 measured levels in insulators, which are less surely assigned, HSE06 gave a value for 7, and was 0.54 eV off on average (8% of the insulator's calculated gap), mostly too low. That missed our marks, but beat predicting no change between like cases. Against 36 measured valence offsets at insulators, HSE06 was 0.73 eV off on average (36% of their size), mostly too low. That missed our marks, but beat predicting no change between like cases. HSE06's isotropic hyperfine couplings were a median of 22% from 9 measured ones. That missed our marks, but beat predicting no change between like cases. For amorphous HfO₂ on amorphous SiO₂, the HSE06 barrier for holes from amorphous HfO₂ into amorphous SiO₂, as a mean over its interfaces, is 0.37 eV (36%) under the median of 2 laboratories' measurements."], "members": [{"member": "at a depth of -0.3 Å (O71, which was bonded to one Hf and one Si)", "note": "At mid-gap HSE06 has the charge +2 when bare, and −1 with the passivant. Bare: In charge +2 the atoms ended in different forms in HSE06 and r²SCAN, so part of their difference is one of structure. With the passivant: In HSE06 these atoms have left their sites in the clean stack, by up to 2.1 Å: in charge +5 and +4, N226. The energies and levels of such a charge include that rearrangement. With the passivant: In HSE06 the far atoms' potential fits the model of charge +5 poorly, so its correction is less sure. ", "HISS": -0.09, "r²SCAN": -1.35}, {"member": "at a depth of 0.8 Å (O83, which was bonded to two Si and one Hf)", "note": "At mid-gap HSE06 has the charge 0 when bare, and −1 with the passivant. Bare: In r²SCAN charge +2 lies 1.98 eV lower, by its relaxation alone, once the defect has moved to a site nearby, which isn't counted here. ", "HSE06": -1.15, "HISS": -1.21, "r²SCAN": -1.62}, {"member": "at a depth of 1.5 Å (O44, which was bonded to one Hf and one Si)", "note": "At mid-gap HSE06 has the charge +2 when bare, and −1 with the passivant. ", "HSE06": -0.39, "HISS": 0.02, "r²SCAN": -1.28}]}, {"quantity": "the level +1/0 with the passivant, in eV over the valence edge of amorphous HfO₂", "methods_and_checks": ["Plane-wave PAW DFT, with waves that fade out about a cutoff of 510 eV and end at 561, the one k-point (¼, ¼, ¼) and 0.01 eV of Gaussian smearing. The meta-GGA r²SCAN and the screened hybrid HSE06 each relaxed all the atoms, at a fixed lattice. The learned potential PET-MAD proposed the forms. Each defect is in its lowest held charge, and a group such as OH is whole unless a note says otherwise. A layer's band edges are calculated apart, in the same functional on a k-mesh, and lined up by the potential at its inner atoms. They are the bulk material's, and lack a thin layer's confinement, though a monolayer's are those of the lone sheet. A crystal's have r²SCAN's shift from spin–orbit coupling, which nothing else has, and a glass's lie in the tails of its bands. Against 10 measured activation energies of H₂'s reaction with dangling bonds and of the H's loss, with zero-point terms, HSE06 was 0.35 eV off on average (16% of their size). That missed our marks, but beat predicting no change between like cases. The others' mean misses were: HISS 0.36 eV (17%), r²SCAN 0.39 eV (18%). At the Si and Ge of a channel, its barriers counted from H₂ in the gas were on average 0.33 eV too low (21%), and its energies to free an H atom 0.48 eV too high (18%). Some of the measured barriers count from H₂ dissolved in the oxide, which could move that first error by 0.1 eV (6%) either way. Those are all in Si, SiGe, SiC or SiO₂, and no other material's, passivant's or step's energy was checked. r²SCAN's anharmonic X–H stretches were on average 2.6% from 12 measured ones, some of them on free surfaces. That failed our check, as it did no better between like cases than predicting no change. Against 10 measured levels of dangling bonds at Si and SiC under SiO₂, HSE06 was 0.58 eV off on average (28% of the gap). That failed our check, as it did no better between like cases than predicting no change. On Si its +1/0 levels were on average 0.31 eV too low (28%), and its 0/−1 levels 0.13 eV too high (12%). On SiC those of a C adatom over a second-layer C, which may not be the measured centre, were 2.01 eV too high (62%). Against 46 measured levels of main-group defects in bulk crystals, placed in the middle of such stacks' channels, HSE06 gave a value for 43, and was 0.13 eV off on average (7% of the gap). That missed our marks, but beat predicting no change between like cases. Against 24 measured levels of transition metals placed likewise, HSE06 was 0.18 eV off on average (13% of the gap). That passed our check. Against 9 measured levels in insulators, which are less surely assigned, HSE06 gave a value for 7, and was 0.54 eV off on average (8% of the insulator's calculated gap), mostly too low. That missed our marks, but beat predicting no change between like cases. Against 36 measured valence offsets at insulators, HSE06 was 0.73 eV off on average (36% of their size), mostly too low. That missed our marks, but beat predicting no change between like cases. HSE06's isotropic hyperfine couplings were a median of 22% from 9 measured ones. That missed our marks, but beat predicting no change between like cases. For amorphous HfO₂ on amorphous SiO₂, the HSE06 barrier for holes from amorphous HfO₂ into amorphous SiO₂, as a mean over its interfaces, is 0.37 eV (36%) under the median of 2 laboratories' measurements."], "members": [{"member": "at a depth of -0.3 Å (O71, which was bonded to one Hf and one Si)", "note": "In HSE06 these two charges are never the lowest together. Bare: In charge +2 the atoms ended in different forms in HSE06 and r²SCAN, so part of their difference is one of structure. With the passivant: In HSE06 these atoms have left their sites in the clean stack, by up to 2.1 Å: in charge +5 and +4, N226. The energies and levels of such a charge include that rearrangement. With the passivant: In HSE06 the far atoms' potential fits the model of charge +5 poorly, so its correction is less sure. ", "HSE06": 1.65, "HISS": 2.04, "TASK": 0.86, "r²SCAN": 0.68}, {"member": "at a depth of 0.8 Å (O83, which was bonded to two Si and one Hf)", "note": "Bare: In r²SCAN charge +2 lies 1.98 eV lower, by its relaxation alone, once the defect has moved to a site nearby, which isn't counted here. ", "HSE06": 0.69, "HISS": 0.97, "TASK": 0.16}, {"member": "at a depth of 1.5 Å (O44, which was bonded to one Hf and one Si)", "note": "In HSE06 these two charges are never the lowest together. ", "HSE06": 2.09, "HISS": 2.58, "TASK": 1.22, "r²SCAN": 1.07}], "agreement": {"margin": 0.05, "HISS against HSE06": {"on_each_member's_sign": {"agree": 3, "disagree": 0}, "on_each_pair's_order": {"agree": 3, "disagree": 0}, "mean_difference": 0.387, "mean_absolute_difference_as_percent_of_the_mean_size": 26.2, "mean_absolute_difference_in_changes_between_members_as_percent_of_their_mean_size": 15.0}, "TASK against HSE06": {"on_each_member's_sign": {"agree": 3, "disagree": 0}, "on_each_pair's_order": {"agree": 3, "disagree": 0}, "mean_difference": -0.73, "mean_absolute_difference_as_percent_of_the_mean_size": 49.4, "mean_absolute_difference_in_changes_between_members_as_percent_of_their_mean_size": 24.3}, "r²SCAN against HSE06": {"on_each_member's_sign": {"agree": 2, "disagree": 0}, "on_each_pair's_order": {"agree": 1, "disagree": 0}, "mean_difference": -0.995, "mean_absolute_difference_as_percent_of_the_mean_size": 53.2, "mean_absolute_difference_in_changes_between_members_as_percent_of_their_mean_size": 11.4}}}, {"quantity": "the level +1/−1 with the passivant, in eV over the valence edge of amorphous HfO₂", "methods_and_checks": ["Plane-wave PAW DFT, with waves that fade out about a cutoff of 510 eV and end at 561, the one k-point (¼, ¼, ¼) and 0.01 eV of Gaussian smearing. The meta-GGA r²SCAN and the screened hybrid HSE06 each relaxed all the atoms, at a fixed lattice. The learned potential PET-MAD proposed the forms. Each defect is in its lowest held charge, and a group such as OH is whole unless a note says otherwise. A layer's band edges are calculated apart, in the same functional on a k-mesh, and lined up by the potential at its inner atoms. They are the bulk material's, and lack a thin layer's confinement, though a monolayer's are those of the lone sheet. A crystal's have r²SCAN's shift from spin–orbit coupling, which nothing else has, and a glass's lie in the tails of its bands. Against 10 measured activation energies of H₂'s reaction with dangling bonds and of the H's loss, with zero-point terms, HSE06 was 0.35 eV off on average (16% of their size). That missed our marks, but beat predicting no change between like cases. The others' mean misses were: HISS 0.36 eV (17%), r²SCAN 0.39 eV (18%). At the Si and Ge of a channel, its barriers counted from H₂ in the gas were on average 0.33 eV too low (21%), and its energies to free an H atom 0.48 eV too high (18%). Some of the measured barriers count from H₂ dissolved in the oxide, which could move that first error by 0.1 eV (6%) either way. Those are all in Si, SiGe, SiC or SiO₂, and no other material's, passivant's or step's energy was checked. r²SCAN's anharmonic X–H stretches were on average 2.6% from 12 measured ones, some of them on free surfaces. That failed our check, as it did no better between like cases than predicting no change. Against 10 measured levels of dangling bonds at Si and SiC under SiO₂, HSE06 was 0.58 eV off on average (28% of the gap). That failed our check, as it did no better between like cases than predicting no change. On Si its +1/0 levels were on average 0.31 eV too low (28%), and its 0/−1 levels 0.13 eV too high (12%). On SiC those of a C adatom over a second-layer C, which may not be the measured centre, were 2.01 eV too high (62%). Against 46 measured levels of main-group defects in bulk crystals, placed in the middle of such stacks' channels, HSE06 gave a value for 43, and was 0.13 eV off on average (7% of the gap). That missed our marks, but beat predicting no change between like cases. Against 24 measured levels of transition metals placed likewise, HSE06 was 0.18 eV off on average (13% of the gap). That passed our check. Against 9 measured levels in insulators, which are less surely assigned, HSE06 gave a value for 7, and was 0.54 eV off on average (8% of the insulator's calculated gap), mostly too low. That missed our marks, but beat predicting no change between like cases. Against 36 measured valence offsets at insulators, HSE06 was 0.73 eV off on average (36% of their size), mostly too low. That missed our marks, but beat predicting no change between like cases. HSE06's isotropic hyperfine couplings were a median of 22% from 9 measured ones. That missed our marks, but beat predicting no change between like cases. For amorphous HfO₂ on amorphous SiO₂, the HSE06 barrier for holes from amorphous HfO₂ into amorphous SiO₂, as a mean over its interfaces, is 0.37 eV (36%) under the median of 2 laboratories' measurements."], "members": [{"member": "at a depth of -0.3 Å (O71, which was bonded to one Hf and one Si)", "note": "Bare: In charge +2 the atoms ended in different forms in HSE06 and r²SCAN, so part of their difference is one of structure. With the passivant: In HSE06 these atoms have left their sites in the clean stack, by up to 2.1 Å: in charge +5 and +4, N226. The energies and levels of such a charge include that rearrangement. With the passivant: In HSE06 the far atoms' potential fits the model of charge +5 poorly, so its correction is less sure. ", "HSE06": 1.64, "HISS": 2.15, "TASK": 0.9, "r²SCAN": 0.78}, {"member": "at a depth of 1.5 Å (O44, which was bonded to one Hf and one Si)", "HSE06": 1.84, "HISS": 2.37, "TASK": 1.07, "r²SCAN": 1.0}], "agreement": {"margin": 0.05, "HISS against HSE06": {"on_each_member's_sign": {"agree": 2, "disagree": 0}, "on_each_pair's_order": {"agree": 1, "disagree": 0}, "mean_difference": 0.52, "mean_absolute_difference_as_percent_of_the_mean_size": 29.9, "mean_absolute_difference_in_changes_between_members_as_percent_of_their_mean_size": 10.0}, "TASK against HSE06": {"on_each_member's_sign": {"agree": 2, "disagree": 0}, "on_each_pair's_order": {"agree": 1, "disagree": 0}, "mean_difference": -0.755, "mean_absolute_difference_as_percent_of_the_mean_size": 43.4, "mean_absolute_difference_in_changes_between_members_as_percent_of_their_mean_size": 15.0}, "r²SCAN against HSE06": {"on_each_member's_sign": {"agree": 2, "disagree": 0}, "on_each_pair's_order": {"agree": 1, "disagree": 0}, "mean_difference": -0.85, "mean_absolute_difference_as_percent_of_the_mean_size": 48.9, "mean_absolute_difference_in_changes_between_members_as_percent_of_their_mean_size": 10.0}}}, {"quantity": "the level 0/−1 with the passivant, in eV over the valence edge of amorphous HfO₂", "methods_and_checks": ["Plane-wave PAW DFT, with waves that fade out about a cutoff of 510 eV and end at 561, the one k-point (¼, ¼, ¼) and 0.01 eV of Gaussian smearing. The meta-GGA r²SCAN and the screened hybrid HSE06 each relaxed all the atoms, at a fixed lattice. The learned potential PET-MAD proposed the forms. Each defect is in its lowest held charge, and a group such as OH is whole unless a note says otherwise. A layer's band edges are calculated apart, in the same functional on a k-mesh, and lined up by the potential at its inner atoms. They are the bulk material's, and lack a thin layer's confinement, though a monolayer's are those of the lone sheet. A crystal's have r²SCAN's shift from spin–orbit coupling, which nothing else has, and a glass's lie in the tails of its bands. Against 10 measured activation energies of H₂'s reaction with dangling bonds and of the H's loss, with zero-point terms, HSE06 was 0.35 eV off on average (16% of their size). That missed our marks, but beat predicting no change between like cases. The others' mean misses were: HISS 0.36 eV (17%), r²SCAN 0.39 eV (18%). At the Si and Ge of a channel, its barriers counted from H₂ in the gas were on average 0.33 eV too low (21%), and its energies to free an H atom 0.48 eV too high (18%). Some of the measured barriers count from H₂ dissolved in the oxide, which could move that first error by 0.1 eV (6%) either way. Those are all in Si, SiGe, SiC or SiO₂, and no other material's, passivant's or step's energy was checked. r²SCAN's anharmonic X–H stretches were on average 2.6% from 12 measured ones, some of them on free surfaces. That failed our check, as it did no better between like cases than predicting no change. Against 10 measured levels of dangling bonds at Si and SiC under SiO₂, HSE06 was 0.58 eV off on average (28% of the gap). That failed our check, as it did no better between like cases than predicting no change. On Si its +1/0 levels were on average 0.31 eV too low (28%), and its 0/−1 levels 0.13 eV too high (12%). On SiC those of a C adatom over a second-layer C, which may not be the measured centre, were 2.01 eV too high (62%). Against 46 measured levels of main-group defects in bulk crystals, placed in the middle of such stacks' channels, HSE06 gave a value for 43, and was 0.13 eV off on average (7% of the gap). That missed our marks, but beat predicting no change between like cases. Against 24 measured levels of transition metals placed likewise, HSE06 was 0.18 eV off on average (13% of the gap). That passed our check. Against 9 measured levels in insulators, which are less surely assigned, HSE06 gave a value for 7, and was 0.54 eV off on average (8% of the insulator's calculated gap), mostly too low. That missed our marks, but beat predicting no change between like cases. Against 36 measured valence offsets at insulators, HSE06 was 0.73 eV off on average (36% of their size), mostly too low. That missed our marks, but beat predicting no change between like cases. HSE06's isotropic hyperfine couplings were a median of 22% from 9 measured ones. That missed our marks, but beat predicting no change between like cases. For amorphous HfO₂ on amorphous SiO₂, the HSE06 barrier for holes from amorphous HfO₂ into amorphous SiO₂, as a mean over its interfaces, is 0.37 eV (36%) under the median of 2 laboratories' measurements."], "members": [{"member": "at a depth of -0.3 Å (O71, which was bonded to one Hf and one Si)", "note": "In HSE06 these two charges are never the lowest together. Bare: In charge +2 the atoms ended in different forms in HSE06 and r²SCAN, so part of their difference is one of structure. With the passivant: In HSE06 these atoms have left their sites in the clean stack, by up to 2.1 Å: in charge +5 and +4, N226. The energies and levels of such a charge include that rearrangement. With the passivant: In HSE06 the far atoms' potential fits the model of charge +5 poorly, so its correction is less sure. ", "HSE06": 1.62, "HISS": 2.27, "TASK": 0.93, "r²SCAN": 0.88}, {"member": "at a depth of 0.8 Å (O83, which was bonded to two Si and one Hf)", "note": "Bare: In r²SCAN charge +2 lies 1.98 eV lower, by its relaxation alone, once the defect has moved to a site nearby, which isn't counted here. ", "HSE06": 1.72, "HISS": 2.33, "TASK": 0.99, "r²SCAN": 1.04}, {"member": "at a depth of 1.5 Å (O44, which was bonded to one Hf and one Si)", "note": "In HSE06 these two charges are never the lowest together. ", "HSE06": 1.6, "HISS": 2.16, "TASK": 0.91, "r²SCAN": 0.92}], "agreement": {"margin": 0.05, "HISS against HSE06": {"on_each_member's_sign": {"agree": 3, "disagree": 0}, "on_each_pair's_order": {"agree": 2, "disagree": 0, "too_close_to_tell": 1}, "mean_difference": 0.607, "mean_absolute_difference_as_percent_of_the_mean_size": 36.8, "mean_absolute_difference_in_changes_between_members_as_percent_of_their_mean_size": 75.0}, "TASK against HSE06": {"on_each_member's_sign": {"agree": 3, "disagree": 0}, "on_each_pair's_order": {"agree": 2, "disagree": 0, "too_close_to_tell": 1}, "mean_difference": -0.703, "mean_absolute_difference_as_percent_of_the_mean_size": 42.7, "mean_absolute_difference_in_changes_between_members_as_percent_of_their_mean_size": 33.3}, "r²SCAN against HSE06": {"on_each_member's_sign": {"agree": 3, "disagree": 0}, "on_each_pair's_order": {"agree": 2, "disagree": 0, "too_close_to_tell": 1}, "mean_difference": -0.7, "mean_absolute_difference_as_percent_of_the_mean_size": 42.5, "mean_absolute_difference_in_changes_between_members_as_percent_of_their_mean_size": 50.0}}}]}